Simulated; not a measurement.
{"material": "amorphous SiO₂/largely crystalline HfO₂ with an oxide layer of 75% Tm and 25% Po", "family": "dipole layers between amorphous silica and largely crystalline hafnia", "design": {"dopant": "Po", "codopant": "Tm", "share": 75}, "added_cations_1e14_per_cm2": {"Po": 1.81, "Tm": 5.44}, "method": "Learned potentials made this structure. NEP89 quenched the two films, and PET-MAD relaxed them, and then, with every mass set to 25 u, melted the middle of the stack at 5000 K, held it at 3200 K for 4.5 ps, cooled it to 1400 K in 9 ps and then to 100 K, and relaxed it. r²SCAN in our DFT code at 500 eV (PAW, Γ point, dipole correction) then relaxed it for up to 12 steps, towards 0.12 eV/Å. Atoms tagged 0 stayed where the potentials put them, and those tagged 2 moved as one body. The undoped stacks' and crystalline oxides' values were calculated beforehand in our DFT code, with the same PAW files. A threshold shift is the vacuum step of a blank, which is the same stack with a layer of HfO₂, less this stack's. The learned potential is poor for open 4f shells, so it melted Lu in place of Tm, and only the DFT relaxation tells the two apart. There Tm is trivalent, with its 4f electrons held in the core, so their levels are left out of the gap.", "check_against_measurements": "This method missed its check: for six elements, differences between mean shifts were 0.32 V off, where 0.25 was allowed and predicting no change gives 0.44. That supports a large change's direction, and not its size. The other quantities are unchecked. No measured shift was compared for Po. No measured shift was compared for Tm.", "limits": "There is no silicon channel, gate metal or fixed charge, and the layer was put at the interface by hand. The potentials have no explicit long-range electrostatics. PET-MAD's energies favour large dipoles more than r²SCAN's do, so it probably exaggerates differences between layers. The slab's free faces can set its gap. The melt's height is fixed by an assumed volume for each oxide, which the added thickness mostly repeats.", "note": "This is one small glass. Its step scatters from glass to glass by 0.6 to 1.2 V, depending on the layer, so only the mean of many is a prediction. A state's shares are as our DFT code divides it among the atoms, and another division would give other shares.", "caution": "Some of these results are doubtful; see the notes after them.", "zero_of_the_shifts": "The blank only adds HfO₂ to HfO₂, which should shift nothing, yet its vacuum step lies 0.26 ± 0.05 V from that of the stack with no layer, for an unknown cause. So the zero of these shifts is unsure by about that much, and those from the blank were mostly more negative than the measured ones.", "threshold_shift_of_all_cells_V": {"mean": -0.529, "standard_error": 0.073, "cells": 125, "mean_from_the_stack_with_no_layer": -0.262}, "r2SCAN": {"vacuum_step_hafnia_less_silica_eV": -1.777, "slab_gap_eV": 3.58, "highest_filled_state_shares": {"O": 0.94, "Si": 0.03, "Hf": 0.01, "Tm": 0.01, "Po": 0.0}, "lowest_empty_state_shares": {"O": 0.46, "Si": 0.01, "Hf": 0.02, "Tm": 0.03, "Po": 0.47}, "threshold_shift_V": 1.01, "largest_force_left_eV_per_angstrom": 0.12, "dopants": {"Po": {"effective_coordination_number": 3.85, "oxygen_bond_angstrom": 2.093, "share_of_its_oxygens_on_Si": 0.29, "share_of_its_oxygens_on_Hf": 0.29}, "Tm": {"effective_coordination_number": 5.15, "oxygen_bond_angstrom": 2.199, "share_of_its_oxygens_on_Si": 0.55, "share_of_its_oxygens_on_Hf": 0.32}}, "Si_O_Si_bridges": 42, "oxygens_on_one_Si": 12, "O_O_bonds": 0}, "structure_from_the_learned_potentials": {"cell_angstrom": [10.5, 10.5, 29.0], "elements": "O Si Si O O Si Si O O Si O O O O O O Si Si O O O O O Si O O O O O Si O O Si Si Si O O O O O Si O Si O O Si O Si O O O O O O Si Si Si O Si O Si O O O O O Si Si Si O O O O O Hf O O O O O Hf O Hf O Hf O O O O Hf O O O O O Hf O Hf Hf O Hf O O Hf Hf O O O O Hf O O Hf O O Hf Hf O Hf Hf O Hf Hf O O O Hf O O O O Hf O Hf O O Hf Hf O O O O O O O O Tm Tm O O O O O Tm Tm O O O O O O Tm Po Po Tm", "tags": "100010010110110111110011000011111010011100101100100110011100101100100111222212212121221211222221122221211212112212211212111111212112211222111111111111111111111111111", "positions_angstrom": [[0.912, 3.718, 10.599], [0.858, 0.258, 6.412], [0.683, 7.931, 6.064], [0.767, 7.976, 7.694], [9.617, 2.38, 14.501], [5.648, 7.048, 6.319], [1.409, 3.101, 6.477], [3.846, 8.141, 11.553], [6.904, 7.275, 5.266], [3.972, 1.544, 11.101], [9.318, 9.521, 12.479], [8.52, 2.298, 7.94], [10.164, 1.528, 16.705], [6.496, 10.453, 11.935], [2.857, 6.079, 7.784], [3.99, 0.66, 12.512], [2.352, 7.965, 10.942], [9.084, 2.69, 16.01], [9.199, 7.291, 11.206], [2.227, 8.958, 9.682], [10.346, 3.455, 6.219], [1.143, 9.414, 5.53], [4.771, 2.881, 11.395], [10.051, 8.664, 11.328], [4.306, 6.373, 5.663], [8.108, 4.556, 6.718], [7.948, 8.412, 7.351], [8.141, 2.042, 5.466], [7.664, 2.011, 16.3], [7.879, 2.774, 9.347], [7.605, 5.338, 11.82], [4.876, 5.945, 12.477], [4.992, 6.977, 11.286], [8.178, 8.204, 5.73], [6.296, 0.242, 10.332], [1.36, 10.481, 7.935], [1.685, 6.778, 5.536], [2.54, 1.768, 10.379], [7.335, 1.472, 10.124], [4.027, 3.596, 14.612], [8.206, 0.493, 6.02], [6.148, 6.028, 7.467], [10.087, 3.282, 11.413], [6.993, 0.261, 7.115], [1.06, 8.298, 11.895], [5.443, 0.387, 13.231], [1.627, 2.932, 8.064], [8.802, 3.104, 6.543], [10.16, 9.311, 9.826], [5.395, 8.51, 7.048], [6.852, 3.969, 8.969], [8.934, 3.494, 10.291], [4.646, 6.372, 9.792], [9.749, 0.4, 6.534], [2.838, 5.842, 6.19], [2.045, 3.116, 9.626], [7.839, 6.554, 10.739], [6.613, 9.496, 9.367], [6.639, 9.308, 7.783], [1.596, 1.596, 5.844], [8.427, 5.01, 13.219], [2.412, 4.269, 5.904], [4.787, 0.639, 10.01], [8.79, 6.263, 14.184], [9.667, 7.594, 5.541], [8.064, 9.692, 5.025], [3.224, 5.774, 9.333], [0.899, 9.18, 8.785], [7.376, 5.182, 8.035], [8.084, 6.132, 9.178], [10.002, 1.77, 11.903], [3.237, 4.191, 9.547], [4.61, 6.5, 22.163], [4.28, 8.25, 23.974], [3.132, 10.0, 23.548], [7.089, 4.75, 23.928], [6.036, 4.826, 20.235], [9.534, 8.253, 23.972], [7.132, 10.004, 21.969], [1.126, 3.417, 18.107], [0.468, 1.251, 22.442], [9.044, 2.881, 18.594], [5.725, 4.75, 22.45], [8.61, 8.192, 20.038], [3.135, 3.0, 23.546], [1.837, 4.756, 23.924], [0.737, 4.763, 20.297], [7.138, 6.494, 21.967], [2.188, 1.567, 15.641], [7.408, 9.922, 19.869], [4.608, 3.0, 22.155], [4.606, 10.003, 22.164], [9.859, 6.504, 22.159], [1.836, 1.251, 23.914], [9.533, 4.756, 23.975], [2.199, 10.01, 19.827], [9.285, 4.262, 16.473], [8.388, 6.501, 23.552], [5.723, 1.253, 22.453], [9.531, 1.246, 23.97], [8.386, 3.002, 23.557], [8.486, 1.123, 20.182], [1.882, 3.004, 21.962], [2.096, 3.107, 19.833], [7.431, 2.956, 19.879], [7.138, 3.001, 21.97], [5.935, 4.896, 16.595], [9.858, 3.005, 22.166], [0.765, 1.295, 20.278], [9.939, 1.055, 18.739], [9.852, 10.001, 22.153], [7.092, 8.25, 23.92], [4.975, 4.898, 18.406], [1.882, 9.998, 21.961], [1.887, 6.5, 21.962], [10.006, 4.751, 18.494], [7.47, 6.493, 19.864], [4.277, 1.255, 23.974], [4.734, 8.212, 18.785], [3.135, 6.5, 23.55], [3.791, 3.357, 17.378], [4.863, 1.084, 18.467], [2.178, 6.449, 19.798], [5.991, 2.938, 18.465], [3.645, 6.557, 18.248], [8.816, 6.494, 18.056], [0.473, 4.755, 22.447], [3.269, 8.198, 20.19], [1.839, 8.253, 23.919], [6.21, 1.782, 13.693], [0.75, 8.229, 20.268], [8.386, 10.0, 23.55], [7.089, 1.255, 23.929], [10.076, 8.235, 18.584], [6.019, 8.271, 20.366], [4.279, 4.746, 23.969], [0.472, 8.254, 22.444], [5.721, 8.252, 22.45], [5.179, 1.045, 16.54], [3.218, 1.433, 19.666], [3.625, 9.861, 18.351], [6.175, 6.697, 18.343], [5.986, 1.104, 20.265], [0.809, 9.95, 18.4], [9.79, 4.319, 12.649], [2.142, 6.461, 10.345], [5.806, 2.899, 15.823], [9.096, 8.361, 14.428], [0.8, 6.511, 18.316], [7.588, 8.112, 15.862], [6.533, 7.483, 11.05], [8.651, 10.467, 14.764], [6.135, 9.824, 18.261], [6.875, 10.188, 16.073], [7.66, 6.026, 16.184], [7.298, 4.197, 14.087], [8.546, 4.788, 19.982], [8.785, 9.937, 18.241], [3.329, 4.662, 19.846], [0.182, 9.021, 15.743], [5.665, 9.801, 14.356], [8.37, 1.036, 12.939], [0.37, 0.471, 15.03], [2.408, 3.521, 15.913], [5.359, 4.036, 12.944]]}, "structure_after_r2SCAN": {"cell_angstrom": [10.5, 10.5, 29.0], "elements": "O Si Si O O Si Si O O Si O O O O O O Si Si O O O O O Si O O O O O Si O O Si Si Si O O O O O Si O Si O O Si O Si O O O O O O Si Si Si O Si O Si O O O O O Si Si Si O O O O O Hf O O O O O Hf O Hf O Hf O O O O Hf O O O O O Hf O Hf Hf O Hf O O Hf Hf O O O O Hf O O Hf O O Hf Hf O Hf Hf O Hf Hf O O O Hf O O O O Hf O Hf O O Hf Hf O O O O O O O O Tm Tm O O O O O Tm Tm O O O O O O Tm Po Po Tm", "tags": "100010010110110111110011000011111010011100101100100110011100101100100111222212212121221211222221122221211212112212211212111111212112211222111111111111111111111111111", "positions_angstrom": [[0.965, 3.659, 10.578], [0.858, 0.258, 6.412], [0.683, 7.931, 6.064], [0.767, 7.976, 7.694], [9.804, 2.178, 14.448], [5.648, 7.048, 6.319], [1.409, 3.101, 6.477], [3.87, 8.091, 11.539], [6.904, 7.275, 5.266], [4.029, 1.479, 11.104], [9.398, 9.45, 12.465], [8.52, 2.298, 7.94], [10.396, 1.287, 16.651], [6.583, 10.378, 11.899], [2.857, 6.079, 7.784], [4.088, 0.586, 12.515], [2.382, 7.917, 10.916], [9.307, 2.444, 15.975], [9.226, 7.219, 11.237], [2.226, 8.935, 9.682], [10.346, 3.455, 6.219], [1.143, 9.414, 5.53], [4.833, 2.816, 11.386], [10.089, 8.589, 11.304], [4.306, 6.373, 5.663], [8.108, 4.556, 6.718], [7.948, 8.412, 7.351], [8.141, 2.042, 5.466], [7.876, 1.788, 16.258], [7.878, 2.771, 9.337], [7.65, 5.275, 11.87], [4.864, 5.863, 12.437], [5.006, 6.92, 11.269], [8.178, 8.204, 5.73], [6.346, 0.206, 10.316], [1.36, 10.481, 7.935], [1.685, 6.778, 5.536], [2.601, 1.728, 10.38], [7.332, 1.47, 10.104], [4.202, 3.445, 14.607], [8.206, 0.493, 6.02], [6.148, 6.028, 7.467], [10.134, 3.176, 11.341], [6.993, 0.261, 7.115], [1.089, 8.218, 11.88], [5.554, 0.283, 13.201], [1.627, 2.932, 8.064], [8.802, 3.104, 6.543], [10.156, 9.27, 9.825], [5.395, 8.51, 7.048], [6.852, 3.969, 8.969], [8.959, 3.473, 10.268], [4.678, 6.341, 9.768], [9.749, 0.4, 6.534], [2.838, 5.842, 6.19], [2.104, 3.07, 9.609], [7.859, 6.489, 10.763], [6.677, 9.455, 9.37], [6.639, 9.308, 7.783], [1.596, 1.596, 5.844], [8.537, 4.876, 13.218], [2.412, 4.269, 5.904], [4.825, 0.569, 10.009], [8.991, 6.073, 14.202], [9.667, 7.594, 5.541], [8.064, 9.692, 5.025], [3.257, 5.734, 9.311], [0.899, 9.18, 8.785], [7.376, 5.182, 8.035], [8.098, 6.104, 9.196], [10.037, 1.656, 11.79], [3.293, 4.149, 9.522], [4.91, 6.201, 22.122], [4.58, 7.95, 23.933], [3.431, 9.7, 23.508], [7.389, 4.451, 23.887], [6.32, 4.546, 20.204], [9.833, 7.953, 23.931], [7.432, 9.704, 21.928], [1.366, 3.114, 18.074], [0.768, 0.951, 22.401], [9.288, 2.598, 18.558], [6.024, 4.45, 22.409], [8.893, 7.914, 20.016], [3.434, 2.7, 23.505], [2.137, 4.456, 23.884], [1.011, 4.467, 20.261], [7.437, 6.195, 21.926], [2.41, 1.332, 15.6], [7.689, 9.64, 19.825], [4.908, 2.701, 22.114], [4.906, 9.703, 22.123], [10.159, 6.204, 22.118], [2.135, 0.951, 23.874], [9.832, 4.456, 23.934], [2.467, 9.723, 19.777], [9.519, 4.007, 16.458], [8.688, 6.201, 23.511], [6.022, 0.953, 22.412], [9.83, 0.946, 23.929], [8.686, 2.702, 23.516], [8.777, 0.834, 20.142], [2.182, 2.705, 21.921], [2.36, 2.815, 19.794], [7.703, 2.668, 19.84], [7.438, 2.701, 21.929], [6.16, 4.632, 16.585], [10.158, 2.705, 22.125], [1.041, 1.004, 20.232], [10.21, 0.777, 18.685], [10.152, 9.701, 22.112], [7.391, 7.95, 23.879], [5.234, 4.61, 18.392], [2.182, 9.698, 21.92], [2.186, 6.2, 21.921], [10.264, 4.467, 18.464], [7.743, 6.216, 19.827], [4.577, 0.955, 23.933], [4.998, 7.925, 18.744], [3.434, 6.2, 23.509], [4.02, 3.093, 17.365], [5.123, 0.801, 18.446], [2.455, 6.158, 19.758], [6.247, 2.654, 18.449], [3.914, 6.266, 18.227], [9.087, 6.233, 18.034], [0.773, 4.455, 22.406], [3.552, 7.91, 20.154], [2.139, 7.953, 23.878], [6.329, 1.675, 13.667], [1.042, 7.937, 20.226], [8.686, 9.7, 23.51], [7.388, 0.955, 23.888], [10.344, 7.949, 18.563], [6.302, 7.977, 20.319], [4.579, 4.446, 23.928], [0.772, 7.954, 22.403], [6.02, 7.952, 22.409], [5.397, 0.798, 16.524], [3.49, 1.147, 19.639], [3.888, 9.574, 18.318], [6.456, 6.414, 18.298], [6.277, 0.81, 20.232], [1.079, 9.661, 18.355], [9.857, 4.173, 12.608], [2.176, 6.413, 10.327], [5.994, 2.665, 15.772], [9.321, 8.185, 14.368], [1.075, 6.221, 18.28], [7.819, 7.906, 15.825], [6.557, 7.413, 11.077], [8.853, 10.275, 14.756], [6.401, 9.553, 18.22], [7.097, 9.965, 16.03], [7.874, 5.809, 16.196], [7.428, 4.069, 14.105], [8.821, 4.508, 19.945], [9.056, 9.658, 18.198], [3.597, 4.365, 19.82], [0.456, 8.849, 15.623], [5.827, 9.684, 14.304], [8.484, 0.927, 12.967], [0.592, 0.277, 14.948], [2.628, 3.272, 15.917], [5.483, 3.983, 12.914]]}, "notes_on_the_results": {"known_limit": "Where our DFT code holds a lanthanide's 4f shell in the core, it uses pslibrary's PAW files with an added f projector. That projector was set by agreement with VASP, so a repeat in VASP isn't wholly independent. "}, "run_times": ["melt and quench of 2 cells with the learned potential PET-MAD, 64 runs (165 atoms): 2,279 to 7,648 s each on 4 vCPUs (AMD EPYC, Intel Xeon).", "r²SCAN relaxation in our DFT code, 127 runs (165 atoms): 363 to 1,879 s each on 16 vCPUs (AMD EPYC, Intel Xeon).", "HSE06 single point in our DFT code, 4 runs (165 atoms): 775 to 1,304 s each on 16 vCPUs (AMD EPYC, Intel Xeon)."]}